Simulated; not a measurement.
{"material": "amorphous SiO₂/largely crystalline HfO₂ with an oxide layer of 75% Pa and 25% B", "family": "dipole layers between amorphous silica and largely crystalline hafnia", "design": {"dopant": "B", "codopant": "Pa", "share": 75}, "added_cations_1e14_per_cm2": {"B": 1.81, "Pa": 5.44}, "method": "Learned potentials made this structure. NEP89 quenched the two films, and PET-MAD relaxed them, and then, with every mass set to 25 u, melted the middle of the stack at 5000 K, held it at 3200 K for 4.5 ps, cooled it to 1400 K in 9 ps and then to 100 K, and relaxed it. r²SCAN at 500 eV (PAW, Γ point, dipole correction) then relaxed it for up to 12 steps, towards 0.12 eV/Å. Atoms tagged 0 stayed where the potentials put them, and those tagged 2 moved as one body. The undoped stacks' and crystalline oxides' values were calculated beforehand in the DFT code, with the same PAW files. A threshold shift is the vacuum step of a blank, which is the same stack with a layer of HfO₂, less this stack's.", "check_against_measurements": "This method missed its check: for six elements, differences between mean shifts were 0.32 V off, where 0.25 was allowed and predicting no change gives 0.44. That supports a large change's direction, and not its size. The other quantities are unchecked. No measured shift was compared for B. No measured shift was compared for Pa.", "limits": "There is no silicon channel, gate metal or fixed charge, and the layer was put at the interface by hand. The potentials have no explicit long-range electrostatics. PET-MAD's energies favour large dipoles more than r²SCAN's do, so it probably exaggerates differences between layers. The slab's free faces can set its gap. The melt's height is fixed by an assumed volume for each oxide, which the added thickness mostly repeats.", "note": "This is one small glass. Its step scatters from glass to glass by 0.6 to 1.2 V, depending on the layer, so only the mean of many is a prediction. A state's shares are as the DFT code divides it among the atoms, and another division would give other shares.", "zero_of_the_shifts": "The blank only adds HfO₂ to HfO₂, which should shift nothing, yet its vacuum step lies 0.26 ± 0.05 V from that of the stack with no layer, for an unknown cause. So the zero of these shifts is unsure by about that much, and those from the blank were mostly more negative than the measured ones. This layer's mean shift is negative from the blank and positive from the stack with no layer, so the calculation doesn't show which way it moves a threshold.", "threshold_shift_of_all_cells_V": {"mean": -0.244, "standard_error": 0.064, "cells": 126, "mean_from_the_stack_with_no_layer": 0.022}, "r2SCAN": {"vacuum_step_hafnia_less_silica_eV": -0.273, "slab_gap_eV": 2.456, "highest_filled_state_shares": {"Si": 0.0, "O": 0.95, "Hf": 0.05, "Pa": 0.0, "B": 0.0}, "lowest_empty_state_shares": {"Si": 0.0, "O": 0.1, "Hf": 0.0, "Pa": 0.89, "B": 0.0}, "threshold_shift_V": -1.119, "largest_force_left_eV_per_angstrom": 0.106, "dopants": {"B": {"effective_coordination_number": 2.92, "oxygen_bond_angstrom": 1.367, "share_of_its_oxygens_on_Si": 0.33, "share_of_its_oxygens_on_Hf": 0.5}, "Pa": {"effective_coordination_number": 4.83, "oxygen_bond_angstrom": 2.152, "share_of_its_oxygens_on_Si": 0.21, "share_of_its_oxygens_on_Hf": 0.79}}, "Si_O_Si_bridges": 44, "oxygens_on_one_Si": 8, "O_O_bonds": 0}, "structure_from_the_learned_potentials": {"cell_angstrom": [10.5, 10.5, 29.0], "elements": "Si O O O O O O O O O Si Si O Si O O O O O Si O O Si Si Si O O Si O O O O O Si Si Si Si O O O Si O Si O O Si O Si O O O O O O O Si Si O O Si O Si Si O O Si O O O O O Si Hf Hf O Hf Hf O O O Hf O Hf O O O O O O O O O O O Hf Hf O O O O O O O O O O O Hf O O O Hf O Hf Hf O Hf O O Hf O Hf Hf O O Hf O O Hf O O Hf Hf O Hf O O O Hf O Hf O O Hf Pa O O O O Pa B O O O O O O O O B O O Pa Pa Pa O O O Pa O", "tags": "01001000000011111010000110011010001111010101011010101011001001100001111011121212221222222221112211222112122112121211121212221112211121211112122111111111111111111111111111", "positions_angstrom": [[1.001, 0.464, 6.06], [0.746, 9.327, 9.948], [0.733, 9.462, 5.434], [10.414, 1.648, 5.719], [2.801, 9.689, 11.684], [9.079, 9.995, 8.398], [3.467, 5.588, 7.273], [7.79, 6.24, 5.072], [2.524, 7.428, 5.447], [0.857, 7.606, 7.385], [3.625, 1.691, 6.524], [9.263, 5.832, 5.655], [9.624, 0.626, 14.233], [4.37, 9.851, 11.564], [4.497, 3.02, 13.565], [7.179, 3.79, 12.004], [6.846, 6.492, 11.486], [1.061, 4.887, 7.622], [1.027, 7.926, 12.17], [0.24, 6.236, 8.015], [2.949, 3.075, 7.011], [9.174, 3.035, 7.752], [0.988, 7.881, 5.783], [4.552, 4.614, 13.057], [3.767, 3.222, 10.546], [4.939, 6.402, 5.124], [7.831, 2.153, 5.694], [9.606, 2.251, 10.641], [0.166, 6.156, 9.659], [4.55, 7.909, 7.205], [4.821, 2.212, 9.763], [6.599, 3.22, 7.752], [0.977, 0.293, 7.666], [2.572, 4.368, 7.885], [7.636, 5.097, 11.17], [0.077, 10.413, 8.947], [0.045, 5.242, 11.046], [7.376, 8.947, 10.252], [10.41, 6.859, 5.063], [5.278, 8.512, 11.914], [3.802, 6.824, 6.24], [8.138, 2.283, 9.921], [9.294, 2.764, 6.128], [7.743, 4.779, 9.566], [5.089, 1.95, 5.856], [6.295, 7.831, 10.79], [4.49, 4.392, 11.419], [7.906, 3.385, 8.729], [2.846, 3.981, 9.439], [3.947, 0.714, 7.758], [4.965, 9.197, 15.348], [9.305, 6.053, 7.279], [0.037, 1.244, 9.843], [6.349, 5.993, 7.234], [10.34, 3.675, 10.596], [3.63, 1.714, 13.024], [7.565, 9.588, 8.728], [6.233, 4.165, 5.298], [1.104, 5.354, 12.222], [6.339, 5.727, 5.628], [6.504, 0.295, 8.502], [5.008, 0.774, 8.982], [1.23, 9.356, 11.516], [2.498, 0.951, 5.613], [7.126, 8.416, 7.709], [6.422, 2.822, 6.165], [9.533, 4.225, 5.403], [9.088, 5.574, 11.765], [5.518, 7.262, 9.495], [4.505, 6.526, 16.145], [4.65, 10.096, 10.007], [5.906, 7.376, 7.94], [1.745, 3.379, 19.676], [8.677, 3.498, 19.591], [10.181, 5.195, 15.08], [8.751, 7.134, 23.509], [7.547, 7.022, 17.633], [1.747, 8.388, 21.924], [9.645, 7.704, 14.054], [1.75, 0.414, 22.119], [3.5, 9.8, 22.408], [5.25, 8.388, 21.926], [7.799, 3.128, 16.593], [0.003, 5.984, 23.932], [3.5, 3.177, 23.879], [8.75, 5.662, 22.122], [0.0, 8.424, 23.881], [5.248, 3.138, 21.923], [6.996, 3.176, 23.878], [6.999, 8.426, 23.884], [3.501, 0.737, 23.933], [8.503, 8.297, 19.01], [5.621, 10.48, 18.227], [6.967, 7.448, 14.618], [3.5, 4.549, 22.408], [0.0, 9.799, 22.41], [4.236, 0.882, 16.639], [0.123, 9.417, 20.233], [0.001, 3.176, 23.877], [6.999, 0.737, 23.937], [1.75, 3.139, 21.923], [1.53, 1.534, 19.085], [4.366, 1.954, 18.834], [3.501, 5.986, 23.935], [3.448, 4.228, 20.305], [8.749, 8.388, 21.926], [5.252, 0.413, 22.118], [4.907, 7.203, 14.42], [10.147, 9.998, 17.654], [5.249, 5.663, 22.119], [3.092, 8.2, 14.179], [7.0, 9.799, 22.412], [4.885, 4.901, 18.235], [1.752, 7.134, 23.506], [5.173, 8.936, 19.749], [6.941, 9.778, 20.294], [3.027, 9.868, 15.523], [8.749, 0.412, 22.123], [5.802, 7.589, 18.422], [5.251, 1.884, 23.506], [7.02, 4.405, 20.382], [8.75, 1.884, 23.508], [5.25, 7.134, 23.508], [6.998, 5.987, 23.932], [3.413, 9.9, 20.182], [8.326, 10.427, 18.663], [9.522, 3.668, 17.58], [0.001, 0.737, 23.933], [1.751, 1.886, 23.506], [1.043, 9.208, 15.231], [0.016, 4.306, 20.271], [5.307, 3.573, 19.593], [6.999, 4.55, 22.408], [3.577, 7.342, 19.653], [0.001, 4.55, 22.407], [8.842, 5.836, 18.824], [8.28, 3.462, 14.545], [1.746, 4.566, 18.049], [1.68, 10.106, 19.056], [1.753, 5.664, 22.116], [0.098, 5.487, 17.161], [3.496, 8.427, 23.878], [8.749, 3.138, 21.924], [6.223, 0.124, 16.06], [9.567, 9.297, 15.683], [4.817, 0.661, 12.451], [3.458, 5.693, 13.582], [7.463, 5.287, 16.431], [9.287, 1.692, 12.169], [9.955, 7.319, 20.063], [4.656, 0.98, 17.951], [6.94, 3.069, 18.364], [0.787, 6.99, 18.609], [6.274, 2.18, 15.472], [8.898, 1.55, 19.566], [0.457, 0.012, 12.329], [2.586, 9.36, 17.45], [2.842, 0.939, 14.16], [1.68, 6.378, 16.042], [10.012, 0.731, 12.969], [7.55, 9.076, 16.769], [7.038, 0.18, 14.14], [7.125, 2.108, 13.48], [8.333, 5.965, 14.477], [1.359, 6.819, 13.966], [7.997, 1.022, 16.919], [2.937, 2.299, 11.638], [9.348, 7.17, 16.558], [3.469, 6.402, 17.941], [5.838, 5.339, 13.718]]}, "structure_after_r2SCAN": {"cell_angstrom": [10.5, 10.5, 29.0], "elements": "Si O O O O O O O O O Si Si O Si O O O O O Si O O Si Si Si O O Si O O O O O Si Si Si Si O O O Si O Si O O Si O Si O O O O O O O Si Si O O Si O Si Si O O Si O O O O O Si Hf Hf O Hf Hf O O O Hf O Hf O O O O O O O O O O O Hf Hf O O O O O O O O O O O Hf O O O Hf O Hf Hf O Hf O O Hf O Hf Hf O O Hf O O Hf O O Hf Hf O Hf O O O Hf O Hf O O Hf Pa O O O O Pa B O O O O O O O O B O O Pa Pa Pa O O O Pa O", "tags": "01001000000011111010000110011010001111010101011010101011001001100001111011121212221222222221112211222112122112121211121212221112211121211112122111111111111111111111111111", "positions_angstrom": [[1.001, 0.464, 6.06], [0.753, 9.301, 9.904], [0.733, 9.462, 5.434], [10.414, 1.648, 5.719], [2.79, 9.643, 11.633], [9.079, 9.995, 8.398], [3.467, 5.588, 7.273], [7.79, 6.24, 5.072], [2.524, 7.428, 5.447], [0.857, 7.606, 7.385], [3.625, 1.691, 6.524], [9.263, 5.832, 5.655], [9.605, 0.741, 14.121], [4.356, 9.852, 11.563], [4.437, 3.061, 13.522], [7.159, 3.808, 11.974], [6.922, 6.527, 11.476], [1.061, 4.887, 7.622], [0.952, 7.895, 12.12], [0.24, 6.236, 8.015], [2.949, 3.075, 7.011], [9.174, 3.035, 7.752], [0.988, 7.881, 5.783], [4.532, 4.639, 13.012], [3.796, 3.244, 10.502], [4.939, 6.402, 5.124], [7.831, 2.153, 5.694], [9.673, 2.294, 10.546], [0.163, 6.207, 9.644], [4.55, 7.909, 7.205], [4.856, 2.234, 9.73], [6.599, 3.22, 7.752], [0.977, 0.293, 7.666], [2.572, 4.368, 7.885], [7.637, 5.087, 11.131], [0.081, 10.395, 8.932], [0.071, 5.247, 10.99], [7.386, 8.968, 10.258], [10.41, 6.859, 5.063], [5.289, 8.521, 11.91], [3.802, 6.824, 6.24], [8.163, 2.29, 9.914], [9.294, 2.764, 6.128], [7.732, 4.794, 9.528], [5.089, 1.95, 5.856], [6.311, 7.847, 10.789], [4.504, 4.425, 11.37], [7.906, 3.385, 8.729], [2.855, 4.004, 9.426], [3.947, 0.714, 7.758], [4.89, 9.283, 15.069], [9.305, 6.053, 7.279], [0.076, 1.246, 9.789], [6.349, 5.993, 7.234], [10.397, 3.71, 10.44], [3.594, 1.76, 12.96], [7.565, 9.588, 8.728], [6.233, 4.165, 5.298], [1.135, 5.328, 12.155], [6.339, 5.727, 5.628], [6.504, 0.295, 8.502], [5.01, 0.778, 8.978], [1.217, 9.31, 11.474], [2.498, 0.951, 5.613], [7.126, 8.416, 7.709], [6.422, 2.822, 6.165], [9.533, 4.225, 5.403], [9.11, 5.51, 11.713], [5.539, 7.26, 9.501], [4.327, 6.69, 16.081], [4.659, 10.109, 10.014], [5.906, 7.376, 7.94], [1.612, 3.372, 19.427], [8.563, 3.556, 19.399], [10.157, 5.235, 14.899], [8.603, 7.237, 23.206], [7.375, 7.085, 17.271], [1.6, 8.492, 21.622], [9.436, 7.609, 13.864], [1.603, 0.517, 21.816], [3.352, 9.904, 22.105], [5.102, 8.492, 21.624], [7.825, 3.054, 16.45], [-0.144, 6.088, 23.63], [3.352, 3.281, 23.577], [8.603, 5.765, 21.82], [-0.148, 8.527, 23.578], [5.101, 3.241, 21.62], [6.848, 3.28, 23.576], [6.852, 8.53, 23.581], [3.354, 0.84, 23.63], [8.35, 8.247, 18.786], [5.322, 10.461, 17.942], [6.882, 7.342, 15.002], [3.353, 4.652, 22.105], [-0.148, 9.902, 22.108], [4.11, 0.985, 16.313], [-0.152, 9.535, 19.902], [-0.147, 3.279, 23.575], [6.852, 0.84, 23.635], [1.603, 3.242, 21.62], [1.418, 1.524, 18.828], [4.211, 2.02, 18.531], [3.353, 6.09, 23.633], [3.299, 4.347, 19.967], [8.602, 8.492, 21.624], [5.104, 0.516, 21.816], [4.845, 7.243, 14.382], [10.121, 9.952, 17.361], [5.101, 5.766, 21.817], [3.01, 8.176, 14.034], [6.852, 9.902, 22.11], [4.802, 4.911, 17.937], [1.604, 7.237, 23.204], [5.05, 8.99, 19.464], [6.842, 9.893, 19.977], [2.908, 9.876, 15.299], [8.602, 0.516, 21.821], [5.751, 7.592, 18.244], [5.103, 1.987, 23.204], [6.877, 4.509, 20.084], [8.602, 1.988, 23.205], [5.102, 7.237, 23.206], [6.851, 6.091, 23.63], [3.284, 9.986, 19.927], [8.413, 10.419, 18.549], [9.502, 3.624, 17.402], [-0.147, 0.84, 23.631], [1.604, 1.989, 23.204], [0.915, 9.138, 14.974], [-0.09, 4.378, 19.993], [5.192, 3.607, 19.311], [6.851, 4.653, 22.105], [3.496, 7.452, 19.403], [-0.146, 4.653, 22.105], [8.792, 5.843, 18.525], [8.307, 3.393, 14.389], [1.625, 4.557, 17.808], [1.565, 10.109, 18.822], [1.605, 5.767, 21.814], [-0.06, 5.5, 16.986], [3.348, 8.531, 23.576], [8.602, 3.241, 21.622], [6.143, 0.116, 15.916], [9.45, 9.288, 15.462], [4.789, 0.673, 12.448], [3.414, 5.691, 13.542], [7.547, 5.179, 16.219], [9.408, 1.787, 12.083], [9.774, 7.317, 19.815], [4.448, 1.029, 17.648], [6.853, 3.064, 18.146], [0.732, 6.98, 18.483], [6.303, 2.109, 15.222], [8.881, 1.63, 19.357], [0.44, -0.013, 12.254], [2.5, 9.443, 17.205], [2.684, 0.971, 13.983], [1.605, 6.421, 15.972], [10.072, 0.794, 12.879], [7.487, 9.156, 16.656], [7.132, 0.058, 14.029], [7.279, 1.976, 13.367], [8.234, 5.898, 14.3], [1.322, 6.765, 13.901], [7.957, 1.006, 16.808], [2.94, 2.312, 11.549], [9.305, 7.233, 16.368], [3.25, 6.277, 17.85], [5.818, 5.42, 13.628]]}, "run_times": ["melt and quench of 2 cells with the learned potential PET-MAD, 64 runs (170 atoms): 2,174 to 5,826 s each on 4 vCPUs (AMD EPYC, Intel Xeon).", "r²SCAN relaxation, 128 runs (170 atoms): 224 to 2,794 s each on 16 vCPUs (AMD EPYC, Intel Xeon).", "HSE06 single point, 4 runs (170 atoms): 547 to 1,471 s each on 16 vCPUs (AMD EPYC, Intel Xeon)."]}